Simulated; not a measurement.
{"formula": "Ac2IF5", "space_group": "Immm", "property": "orbital make-up of the electronic states", "method": {"name": "r²SCAN, with Löwdin's projections of the states", "program": "our DFT code", "known_error": "In our tests on 61 crystals, our DFT code and VASP agreed within 0.05 eV on a centre and 1 point on a share nine times in ten, but another choice of orbitals often changes a share by 10 to 60% of itself, and typically moves a centre by 0.1 eV, or by 0.3 for an early metal's d and 0.7 for a metal's p."}, "notes": ["Our DFT code projects the states on free atoms' orbitals, made orthogonal by Löwdin's method, and our own script averages over energy, so counts and shares are approximate.", "A shell's centre is the mean energy of the middle 80% of its filled states, over all its element's atoms, and its marks are the means around their 10% and 90% points. Its count includes its share of the bonds, so a formally empty shell has one too.", "What a shell has below the lowest energy that is counted, as in the 2s bands of N, O and F, is left out, so its count can be short.", "Energies are from the valence-band top, and states are counted down to −12 eV. A shell may have gaps between its marks, so its centre is a mean and needn't be a level. Weight in a distant band can pull a mark far out, and the centre too.", "The shares of the highest filled and the lowest empty state are means over any states that are degenerate with them. Those within 0.3 eV can differ, since a flatter band nearby can outweigh that state.", "The d shell of Ac is wide enough to take in part of the neighbours' states, so its weight in the filled states can be too high.", "The f shell of Ac is empty in the free atom, so its count is mixed in from other states, and its weight in the filled states depends much on the projection.", "r²SCAN puts the empty f levels of Ac too low, so their share of the lowest empty states can be too high.", "These states are calculated without spin–orbit coupling, which would split I 5p.", "The remaining notes are on the crystal's structure and ground state.", "The gap of a halide in r²SCAN is typically 25 to 35% too narrow, by our tests.", "With spin–orbit coupling a gap in r²SCAN is usually too narrow, so it needn't be nearer the real one than the gap without."], "caution": "Some of these results are doubtful; see the notes after them.", "structure": {"cell": {"a": 4.297, "b": 7.404, "c": 10.623}, "sites": [["Ac", "4i", 0, 0, 0.2772], ["I", "2b", 0, 0.5, 0.5], ["F", "2c", 0.5, 0.5, 0], ["F", "8l", 0, 0.3183, 0.1903]], "relaxed_in": "r²SCAN", "starting_structure": "a calculated one from the Alexandria database"}, "values": {"filled_shells": {"Ac 6d": {"electrons_per_atom": 0.9, "centre_eV": -4.08, "lower_mark_eV": -6.3, "upper_mark_eV": -1.3}, "Ac 5f": {"electrons_per_atom": 0.4, "centre_eV": -3.62, "lower_mark_eV": -5.8, "upper_mark_eV": -1.1}, "I 5p": {"electrons_per_atom": 5.3, "centre_eV": -0.69, "lower_mark_eV": -1.4, "upper_mark_eV": -0.2}, "F 2p": {"electrons_per_atom": 5.4, "centre_eV": -3.77, "lower_mark_eV": -4.8, "upper_mark_eV": -3.1}}, "shares_within_0.3_eV_of_the_valence_band_top_percent": {"I 5p": 89, "F 2p": 4, "Ac 6d": 4, "Ac 5f": 2, "the rest": 1}, "shares_within_0.3_eV_of_the_conduction_band_bottom_percent": {"Ac 6d": 6, "Ac 5f": 5, "I 5p": 1, "F 2p": 1, "the rest": 87}, "shares_of_the_highest_filled_state_percent": {"I 5p": 90, "Ac 6d": 5, "F 2p": 3, "Ac 5f": 2, "the rest": 1}, "shares_of_the_lowest_empty_state_percent": {"Ac 6d": 5, "Ac 5f": 4, "the rest": 91}}, "ground_state": {"method": "r²SCAN", "program": "our DFT code", "energy_above_hull_meV_per_atom": 38, "magnetic_order": "none"}, "notes_on_the_results": {"notes": ["The rest of the states lies in shells that aren't named, such as most elements' outer s, or in no orbital, as between the atoms. At the conduction-band bottom it is so large that the named shells are a poor description. Most metals' empty p shells aren't projected on, so their neighbours' counts and shares take in part of that weight."]}, "run_times": {"this_property": ["Our DFT code, r²SCAN single point with density of states (8 atoms, 7×7×7 k-mesh, 15×15×15 k-mesh for the density of states): 45 s on 16 vCPUs (Intel Xeon)."]}}